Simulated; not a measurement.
{"formula": "TlAuPuTe3", "space_group": "Cmcm", "property": "orbital make-up of the electronic states", "method": {"name": "r²SCAN+rVV10, with Löwdin's projections of the states", "program": "our DFT code", "known_error": "In our tests on 61 crystals, our DFT code and VASP agreed within 0.05 eV on a centre and 1 point on a share nine times in ten, but another choice of orbitals often changes a share by 10 to 60% of itself, and typically moves a centre by 0.1 eV, or by 0.3 for an early metal's d and 0.7 for a metal's p."}, "notes": ["Our DFT code projects the states on free atoms' orbitals, made orthogonal by Löwdin's method, and our own script averages over energy, so counts and shares are approximate.", "A shell's centre is the mean energy of the middle 80% of its filled states, over all its element's atoms, and its marks are the means around their 10% and 90% points. Its count includes its share of the bonds, so a formally empty shell has one too.", "In reality the 5f states of Pu are much changed by spin–orbit coupling and by correlation, which are left out, so their figures are only a rough guide.", "The shares of the highest filled and the lowest empty state are means over any states that are degenerate with them. Those within 0.3 eV can differ, since a flatter band nearby can outweigh that state.", "The rest of the states lies in shells that aren't named, such as most elements' outer s, or in no orbital, as between the atoms. Most metals' empty p shells aren't projected on, so their neighbours' counts and shares take in part of that weight.", "The d shell of Pu is wide enough to take in part of the neighbours' states, so its weight in the filled states can be too high.", "These states are calculated without spin–orbit coupling, which would split Au 5d, Te 5p and Tl 6p, and could mix or swap the make-up of the band edges.", "The remaining notes are on the crystal's structure and ground state.", "A partly filled 5f shell has several states in r²SCAN, and a calculation can end in one that is up to 0.1 eV per atom above the lowest, with another gap and another ranking of the magnetic orders.", "The ground state leaves out spin–orbit coupling, which may narrow or close its gap.", "Without spin–orbit coupling, a narrow gap in r²SCAN+rVV10 of a compound of Sb, Te, Hg or Tl can be too wide as well as too narrow.", "r²SCAN+rVV10 can choose the wrong magnetic order, or give one to a crystal that really has none."], "caution": "The crystal's structure or ground state is in some doubt; see the notes after the results.", "values": {"filled_shells": {"Tl 6s": {"electrons_per_atom": 1.9, "centre_eV": -4.88, "lower_mark_eV": -6.1, "upper_mark_eV": -1.3}, "Tl 6p": {"electrons_per_atom": 1.1, "centre_eV": null, "lower_mark_eV": null, "upper_mark_eV": -1.1}, "Au 5d": {"electrons_per_atom": 9.7, "centre_eV": -4.19, "lower_mark_eV": -5.0, "upper_mark_eV": -2.0}, "Pu 6d": {"electrons_per_atom": 2.5, "centre_eV": null, "lower_mark_eV": null, "upper_mark_eV": -1.0}, "Pu 5f": {"electrons_per_atom": 5.3, "centre_eV": -1.32, "lower_mark_eV": -2.1, "upper_mark_eV": -0.5}, "Te 5s": {"electrons_per_atom": 1.7, "centre_eV": -10.9, "lower_mark_eV": -11.6, "upper_mark_eV": -7.4}, "Te 5p": {"electrons_per_atom": 4.2, "centre_eV": -2.29, "lower_mark_eV": -4.9, "upper_mark_eV": -0.6}}, "shares_within_0.3_eV_of_the_valence_band_top_percent": {"Te 5p": 45, "Pu 5f": 36, "Au 5d": 8, "Tl 6s": 4, "Pu 6d": 3, "Tl 6p": 1, "the rest": 2}, "shares_within_0.3_eV_of_the_conduction_band_bottom_percent": {"Pu 5f": 70, "Te 5p": 20, "Au 5d": 3, "Pu 6d": 3, "Tl 6p": 2, "Tl 6s": 1, "the rest": 1}, "shares_of_the_highest_filled_state_percent": {"Te 5p": 55, "Pu 5f": 16, "Tl 6s": 14, "Au 5d": 11, "Te 5s": 1, "Tl 6p": 1, "the rest": 2}, "shares_of_the_lowest_empty_state_percent": {"Pu 5f": 66, "Te 5p": 19, "Au 5d": 6, "Pu 6d": 4, "Tl 6p": 3, "Te 5s": 1, "the rest": 1}}, "structure": {"cell": {"a": 4.327, "b": 15.393, "c": 11.06}, "sites": [["Tl", "4c", 0, 0.2364, 0.25], ["Au", "4c", 0, 0.5303, 0.25], ["Pu", "4a", 0, 0, 0], ["Te", "4c", 0, 0.9148, 0.25], ["Te", "8f", 0, 0.3624, 0.5515]], "relaxed_in": "r²SCAN+rVV10", "starting_structure": "a calculated one from the Alexandria database"}, "ground_state": {"method": "r²SCAN+rVV10", "program": "our DFT code", "energy_above_hull_meV_per_atom": 9, "magnetic_order": "antiferromagnetic"}, "notes_on_the_results": {"notes": ["Part of Tl 6p lies far down, among the s bands, which pull its lower mark down to −11.0 eV, and can pull its centre too, which comes out at −3.99 eV, so neither is given as a value.", "Part of Pu 6d lies far down, among the s bands, which pull its lower mark down to −10.9 eV, and can pull its centre too, which comes out at −3.69 eV, so neither is given as a value.", "Energies are from the valence-band top, and states are counted down to −12 eV, or −17 for Tl 6s, Tl 6p, Pu 6d, Te 5s and Te 5p. A shell may have gaps between its marks, so its centre is a mean and needn't be a level. Weight in a distant band can pull a mark far out, and the centre too.", "The remaining notes are on the crystal's structure and ground state.", "The ground state's moments on plutonium are the spins alone, without the orbital moments that spin–orbit coupling brings. The real moments on plutonium, and their order, may be quite different, or they may vanish."]}, "run_times": {"this_property": ["Our DFT code, r²SCAN+rVV10 single point with density of states (24 atoms, 63 k-points, 260-point k-mesh for the density of states, spin-polarised): 1.8 min on 16 vCPUs (AMD EPYC)."]}}